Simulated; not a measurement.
{"formula": "CaAg2ZrF8", "space_group": "I-4", "property": "dielectric response", "method": {"name": "r²SCAN perturbation theory, at 0 K", "program": "dft", "known_error": "In our tests against measurements, in r²SCAN, electronic permittivities under 5, in transition metals' compounds, were typically 10% off (4 crystals), and static ones under 20 were 4% off (85, mostly measured at room temperature)."}, "notes": ["The indices and the reflectance, at normal incidence, hold well below the gap and above the vibrations, and the polarisability is by Clausius and Mossotti's relation. A single permittivity is a mean over directions, and the single index and the reflectance follow from the mean electronic permittivity. The principal indices are listed lowest first, and the birefringence is their spread.", "Tensors have x along a and y in the plane of a and b, and a Born tensor is that of the atom at its site's listed position, with a row for each direction of the field. An element's sites are numbered in the structure's order.", "The listed frequencies are harmonic, at Γ and transverse, with each degenerate set given once. Stability away from Γ wasn't calculated.", "The remaining notes are on the crystal's structure and ground state.", "r²SCAN puts Cu's and Ag's filled d levels too high, so such a compound's gap is typically 1 to 2 eV too narrow, and can close."], "caution": "Some of these results are doubtful; see the notes after them.", "values": {"static_permittivity": 14.2, "electronic_permittivity": 2.65, "ionic_permittivity": 11.6, "refractive_index": 1.63, "principal_refractive_indices": [1.614, 1.637, 1.637], "birefringence": 0.023, "reflectance_below_the_gap": 0.057, "electronic_polarisability_Å3_per_formula_unit": 14.3, "static_permittivity_tensor": [[11.7, 0, 0], [0, 11.7, 0], [0, 0, 19.2]], "electronic_permittivity_tensor": [[2.68, 0, 0], [0, 2.68, 0], [0, 0, 2.6]], "born_charges_e": [{"site": "Ag1", "mean": 1.3, "tensor": [[1.44, -0.02, 0], [0.02, 1.44, 0], [0, 0, 1.03]]}, {"site": "Ag2", "mean": 1.32, "tensor": [[1.55, 0.04, 0], [-0.04, 1.55, 0], [0, 0, 0.86]]}, {"site": "Ca", "mean": 2.5, "tensor": [[2.48, -0.02, 0], [0.02, 2.48, 0], [0, 0, 2.54]]}, {"site": "Zr", "mean": 4.79, "tensor": [[4.76, 0, 0], [0, 4.76, 0], [0, 0, 4.86]]}, {"site": "F1", "mean": -1.23, "tensor": [[-1.12, -0.05, -0.32], [0.01, -1.22, 0.47], [-0.32, 0.4, -1.35]]}, {"site": "F2", "mean": -1.25, "tensor": [[-1.27, 0.52, 0.07], [0.47, -1.51, -0.3], [0.02, -0.24, -0.97]]}], "infrared_active_frequencies_cm-1": [21, 36, 56, 103, 119, 124, 197, 203, 229, 259, 276, 278, 325, 337, 363, 378, 431, 457], "permittivity_that_each_adds": [1.54, 2.5, 3.45, 0.09, 0.27, 0.12, 0.26, 0.8, 0.2, 0.01, 0.07, 0.52, 0.06, 0.41, 1.1, 0.02, 0.07, 0.06], "other_optical_frequencies_cm-1": [90, 174, 283, 352, 406, 534], "highest_polar_longitudinal_frequency_cm-1": 511}, "structure": {"cell": {"a": 5.786, "c": 10.051}, "sites": [["Ag", "2a", 0, 0, 0], ["Ag", "2c", 0, 0.5, 0.25], ["Ca", "2b", 0, 0, 0.5], ["Zr", "2d", 0, 0.5, 0.75], ["F", "8g", 0.1566, 0.3341, 0.9172], ["F", "8g", 0.1869, 0.2121, 0.679]], "relaxed_in": "r²SCAN", "starting_structure": "a calculated one, made by putting other elements into a structure from the Materials Project or the Crystallography Open Database and relaxing it with the learned potential PET-OMat"}, "ground_state": {"method": "r²SCAN", "program": "dft", "energy_above_hull_meV_per_atom": 36, "magnetic_order": "none"}, "notes_on_the_results": {"notes": ["Of the 11.6 that the ions add to the mean permittivity, 3.45 comes from the vibration at 56 cm⁻¹ (kinetic energy 73% F and 23% Ag), 2.50 from that at 36 cm⁻¹ (61% Ag and 28% F) and 1.54 from that at 21 cm⁻¹ (90% Ag). The polar vibrations' mean frequency, weighted by what each adds and taken over inverse squares, is 42 cm⁻¹.", "The lowest optical vibration's kinetic energy is 90% Ag, and the highest one's 100% F.", "In this method a strain lowers the structure's energy, so it is mechanically unstable, and these values are for it undistorted."]}, "run_times": {"this_property": ["r²SCAN DFPT Γ-point phonons, permittivity and Born charges with their ground state (12 atoms, 5×5×5 k-mesh, further k-points of its own for the field's response): 41 s on 16 vCPUs (Intel Xeon)."]}}